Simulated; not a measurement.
{"formula": "Fe6ZnInN2", "space_group": "R-3m", "property": "magnetic moments under pressure", "method": {"name": "r²SCAN, from cells of slightly less and more volume with the shape and atoms relaxed, at 0 K", "program": "dft", "known_error": "In our tests of r²SCAN on three strongly magnetic metals, the net moment's fall with pressure was within 12% of the measured one in two of them, but three times too small in YFe₂, and in 29 crystals whose d ln m/d ln V was 1 or more, another meta-GGA found no magnetic order in half, and typically differed by a factor of two in the rest."}, "notes": ["The remaining notes are on the crystal's structure and ground state.", "r²SCAN can give a metal moments that are too large, or that the real one lacks, and can choose the wrong order."], "caution": "The crystal's structure or ground state is in some doubt; see the notes after the results.", "values": {"log_moment_slope_with_log_volume": 0.97, "hydrostatic_bulk_modulus_GPa": 158}, "structure": {"cell": {"a": 5.387, "c": 13.877}, "sites": [["Fe", "9d", 0.5, 0, 0.5], ["Fe", "9e", 0.5, 0, 0], ["Zn", "3a", 0, 0, 0], ["In", "3b", 0, 0, 0.5], ["N", "6c", 0, 0, 0.2502]], "relaxed_in": "r²SCAN", "starting_structure": "a calculated one, made by putting other elements into a structure from the Materials Project or the Crystallography Open Database and relaxing it with the learned potential PET-OMat"}, "ground_state": {"method": "r²SCAN", "program": "dft", "energy_above_hull_meV_per_atom": 65, "magnetic_order": "ferrimagnetic"}, "notes_on_the_results": {"notes": ["With 2% less and more volume (steps of 0.02 in ln V), and the shape and atoms relaxed, in the same magnetic order, the pressure changes by +3.30 and −3.01 GPa, which is a bulk modulus of 158 GPa. Each 1% of volume changes a by 0.30% and c by 0.40%.", "The integral of the spin density's size, which is 1.61 μB per atom, changes by −1.97% when squeezed and by +1.91% when stretched, so d ln m/d ln V is 0.97. The net moment changes by +0.011 and −0.011 μB per formula unit.", "The remaining notes are on the crystal's structure and ground state.", "The crystal's relaxation began in space group Fm-3m with 10 atoms in the primitive cell, and didn't keep that symmetry.", "Against the structure on which the magnetic orders were first compared, the lowest one's relaxation strains the crystal by up to 4.1%."]}, "run_times": {"this_property": ["r²SCAN relaxation in a fixed cell, 5 runs (10 atoms, 9×9×9 k-mesh, spin-polarised): from 12 s (1 step) to 28 s (3 steps) on 16 vCPUs (AMD EPYC), summing to 93 s."]}}